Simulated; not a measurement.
{"formula": "ZnSc2S4", "space_group": "Fd-3m", "property": "the gap in a hybrid that is tuned to an exact condition in this crystal", "method": {"name": "an optimally tuned hybrid, starting from the crystal as relaxed in r²SCAN", "program": "Our DFT code; Quantum ESPRESSO 7.5 and the patched development version 8.0dev_s227 for the tuning; Wannier90 4.0.3", "run_in": "an optimally tuned hybrid with spin–orbit coupling", "in_general": "It is a PBE-based variant of Wing et al.'s hybrid (arXiv:2012.03278). Exact exchange has a share 1/ε∞ at long range. At short range it is tuned until removing an electron from a valence Wannier function costs its level's depth. Elements beyond Ni bring spin–orbit coupling. On 16 simple solids' measured cells, ours missed measured gaps by 0.13 eV on average, 0.4 at worst, allowing for omitted zero-point motion. Quantum ESPRESSO gives the energies, Wannier90 the function, pydefect the images' term and our DFT code the bands. Our own scripts find the share and the function's level and spread, and take spin–orbit coupling and off-mesh edges from a simpler hybrid.", "caveats": ["With r²SCAN's permittivity in place of a hybrid's, this version's gaps lay 0.1 eV under the published method's on average in 16 solids, and 0.3 eV under at most."]}, "notes": ["The crystal as relaxed in r²SCAN was calculated, with no atom moved, in a hybrid based on PBE whose share of exact exchange changes smoothly with the distance between electrons, from one value to another, and is half-way at 1.3 Å. That distance, set by a range parameter of 0.2 per bohr, is held fixed. Quantum ESPRESSO and Wannier90 tuned the share, and our DFT code gave the bands.", "The share at short range was tuned on a Wannier function of the topmost isolated valence bands (12 per formula unit), the one whose mean level was highest in a first trial. Its centre is at S, and its spread is 2.20 Å²."], "structure": {"origin_choice": 2, "cell": {"a": 10.491}, "sites": [["Zn", "8a", 0.125, 0.125, 0.125], ["Sc", "16d", 0.5, 0.5, 0.5], ["S", "32e", 0.2545, 0.2545, 0.2545]], "relaxed_in": "r²SCAN", "starting_structure": "a calculated one from the Materials Project"}, "values": {"band_gap_by_the_optimally_tuned_hybrid_in_eV": 1.97, "excess_of_the_least_direct_gap_over_the_band_gap_by_the_optimally_tuned_hybrid_in_eV": 0, "tuned_share_of_exact_exchange_at_short_range_in_%": 30.7, "spread_of_the_Wannier_function_that_it's_tuned_on_in_Å²": 2.2}, "notes_on_the_results": {"notes": ["At long range the share is 14.7%, the inverse of the electronic permittivity, which by perturbation theory in r²SCAN is 6.79.", "In exact theory, taking an electron out of the highest filled level costs just that level's depth. A solid's bands are too spread out to show whether a hybrid obeys this, so it is asked of the function. In a cell of 56 atoms, with 0.29 eV added for the hole's periodic images, taking the electron out cost 0.09 eV more than the depth at a share of 26%, and 0.01 eV more than the depth at a share of 30%. A straight line through those gives the tuned share, 30.7%. An error of a tenth in the images' term would move that by 1.5 points.", "Band gap in the tuned hybrid, with spin–orbit coupling: 1.97 eV, direct, at Γ. Without the coupling the band gap is 2.00 eV."]}, "run_times": {"this_calculation": ["Our DFT code, r²SCAN DFPT permittivity and Born charges with their ground state (14 atoms, 5×5×5 k-mesh, further k-points of its own for the field's response): 22 s on 16 vCPUs (AMD EPYC).", "pydefect, image-charge correction: 2 s on 4 vCPUs (AMD EPYC).", "Our DFT code, PBE-based global hybrid single point (14 atoms, 4×4×4 k-mesh): 15 s on 16 vCPUs (AMD EPYC).", "Our DFT code, range-separated hybrid single point (14 atoms, 4×4×4 k-mesh): 17 s on 16 vCPUs (AMD EPYC).", "Our DFT code, r²SCAN+SOC single point with band energies (14 atoms, 4×4×4 k-mesh, with a search for the band edges over many further k-points): 8 s on 16 vCPUs (AMD EPYC).", "Our DFT code, PBE-based global hybrid+SOC single point (14 atoms, 4×4×4 k-mesh): 2.7 min on 16 vCPUs (AMD EPYC)."]}}